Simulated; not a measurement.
{"material": "amorphous SiO₂/largely crystalline HfO₂ with an oxide layer of 75% Be and 25% Ca", "family": "dipole layers between amorphous silica and largely crystalline hafnia", "design": {"dopant": "Be", "codopant": "Ca", "share": 25}, "added_cations_1e14_per_cm2": {"Be": 5.44, "Ca": 1.81}, "method": "Learned potentials made this structure. NEP89 quenched the two films, and PET-MAD relaxed them, and then, with every mass set to 25 u, melted the middle of the stack at 5000 K, held it at 3200 K for 4.5 ps, cooled it to 1400 K in 9 ps and then to 100 K, and relaxed it. r²SCAN at 500 eV (PAW, Γ point, dipole correction) then relaxed it for up to 12 steps, towards 0.12 eV/Å. Atoms tagged 0 stayed where the potentials put them, and those tagged 2 moved as one body. The undoped stacks' and crystalline oxides' values were calculated beforehand in the DFT code, with the same PAW files. A threshold shift is the vacuum step of a blank, which is the same stack with a layer of HfO₂, less this stack's.", "check_against_measurements": "This method missed its check: for six elements, differences between mean shifts were 0.32 V off, where 0.25 was allowed and predicting no change gives 0.44. That supports a large change's direction, and not its size. The other quantities are unchecked. No measured shift was compared for Be. No measured shift was compared for Ca.", "limits": "There is no silicon channel, gate metal or fixed charge, and the layer was put at the interface by hand. The potentials have no explicit long-range electrostatics. PET-MAD's energies favour large dipoles more than r²SCAN's do, so it probably exaggerates differences between layers. The slab's free faces can set its gap. The melt's height is fixed by an assumed volume for each oxide, which the added thickness mostly repeats.", "note": "This is one small glass. Its step scatters from glass to glass by 0.6 to 1.2 V, depending on the layer, so only the mean of many is a prediction. A state's shares are as the DFT code divides it among the atoms, and another division would give other shares.", "zero_of_the_shifts": "The blank only adds HfO₂ to HfO₂, which should shift nothing, yet its vacuum step lies 0.26 ± 0.05 V from that of the stack with no layer, for an unknown cause. So the zero of these shifts is unsure by about that much, and those from the blank were mostly more negative than the measured ones. This layer's mean shift is negative from the blank and positive from the stack with no layer, so the calculation doesn't show which way it moves a threshold.", "threshold_shift_of_all_cells_V": {"mean": -0.222, "standard_error": 0.069, "cells": 128, "mean_from_the_stack_with_no_layer": 0.042}, "r2SCAN": {"vacuum_step_hafnia_less_silica_eV": -1.95, "slab_gap_eV": 3.809, "highest_filled_state_shares": {"O": 0.94, "Si": 0.03, "Hf": 0.0, "Be": 0.02, "Ca": 0.0}, "lowest_empty_state_shares": {"O": 0.39, "Si": 0.0, "Hf": 0.6, "Be": 0.0, "Ca": 0.0}, "threshold_shift_V": 0.328, "largest_force_left_eV_per_angstrom": 0.095, "dopants": {"Be": {"effective_coordination_number": 3.23, "oxygen_bond_angstrom": 1.589, "share_of_its_oxygens_on_Si": 0.47, "share_of_its_oxygens_on_Hf": 0.63}, "Ca": {"effective_coordination_number": 4.96, "oxygen_bond_angstrom": 2.379, "share_of_its_oxygens_on_Si": 0.83, "share_of_its_oxygens_on_Hf": 0.42}}, "Si_O_Si_bridges": 40, "oxygens_on_one_Si": 17, "O_O_bonds": 0}, "structure_from_the_learned_potentials": {"cell_angstrom": [10.5, 10.5, 28.0], "elements": "O Si O Si O O O Si Si Si Si O O O O O O O Si O O O O O O O O Si Si O O O Si Si Si Si O O O O O Si O Si Si O O Si O O O Si Si Si O O Si O O O O O O O O O O Si Si O O Si O O O O Hf O Hf O Hf O O O O O O O Hf O O O O Hf O Hf Hf Hf Hf Hf O O O O O O O O Hf Hf O O O O O O O O Hf Hf O O Hf O Hf O O Hf O Hf O Hf O O Hf O Hf O Hf Hf O Hf O O O Be Be Be Ca O O Be O O O O Be Ca Be O", "tags": "1110001101110111100011001101110100101100111100011110000000010000010000011221121111111212211212212211222212111121112221121222222221121121221211221111111111111111", "positions_angstrom": [[5.574, 4.61, 16.884], [6.826, 1.075, 15.723], [8.366, 1.417, 10.414], [8.991, 2.382, 6.541], [5.299, 9.043, 7.44], [9.316, 6.219, 5.455], [0.073, 4.026, 11.826], [8.111, 1.301, 12.035], [4.609, 7.704, 8.023], [1.689, 4.352, 11.612], [5.013, 5.028, 15.397], [1.485, 10.316, 10.347], [9.418, 9.768, 7.803], [7.506, 2.769, 12.455], [6.24, 2.812, 9.602], [7.062, 5.346, 9.935], [4.499, 5.031, 9.641], [3.86, 3.095, 8.328], [1.38, 1.75, 6.9], [6.755, 5.609, 5.448], [4.947, 1.77, 12.836], [4.237, 7.859, 9.576], [10.026, 8.776, 5.454], [5.055, 3.831, 6.189], [5.614, 4.142, 11.792], [9.704, 9.533, 11.932], [8.08, 2.36, 7.895], [4.489, 8.232, 11.118], [10.187, 5.626, 11.533], [9.484, 6.331, 12.766], [10.437, 7.407, 7.653], [5.636, 4.284, 14.121], [5.292, 5.45, 6.121], [2.692, 6.386, 6.472], [2.574, 0.816, 9.653], [8.342, 5.941, 9.081], [6.105, 8.088, 11.318], [9.6, 5.651, 10.041], [0.071, 2.704, 6.814], [8.96, 0.892, 5.837], [2.131, 4.086, 10.085], [5.966, 2.95, 13.138], [1.34, 6.027, 11.498], [0.605, 9.242, 11.194], [9.948, 10.167, 6.304], [8.339, 5.241, 7.64], [8.464, 3.611, 5.622], [7.349, 1.7, 9.164], [0.035, 8.337, 9.951], [1.563, 8.591, 12.344], [6.721, 2.278, 14.676], [4.161, 2.634, 6.806], [5.199, 0.071, 7.955], [8.218, 5.172, 6.021], [0.951, 0.298, 6.302], [2.693, 2.35, 6.135], [10.4, 7.28, 6.022], [2.547, 5.174, 7.565], [3.906, 0.121, 8.934], [3.767, 7.193, 12.104], [8.208, 7.57, 8.922], [5.4, 6.366, 7.488], [3.919, 6.022, 5.438], [6.625, 0.3, 8.663], [1.715, 1.569, 8.464], [3.169, 1.657, 10.875], [4.995, 1.237, 6.829], [9.597, 8.398, 8.652], [3.162, 4.442, 8.893], [3.12, 7.67, 7.366], [1.366, 6.71, 5.62], [5.848, 4.272, 10.201], [3.464, 6.122, 18.377], [1.865, 9.814, 22.558], [1.866, 6.316, 22.562], [3.675, 9.01, 14.788], [3.521, 4.212, 17.918], [1.863, 2.813, 22.558], [5.594, 8.532, 15.011], [8.332, 9.789, 18.744], [4.546, 0.912, 18.385], [8.956, 7.583, 17.878], [9.11, 1.016, 13.304], [0.746, 6.582, 18.969], [3.078, 9.818, 18.27], [4.27, 4.566, 20.549], [0.596, 3.077, 15.418], [9.52, 4.572, 20.547], [3.016, 8.065, 22.134], [5.709, 9.818, 18.994], [0.41, 9.627, 18.845], [9.523, 8.064, 20.549], [5.091, 6.539, 14.907], [3.012, 1.064, 22.131], [6.791, 1.067, 20.745], [1.739, 8.621, 14.903], [0.43, 9.814, 21.029], [5.681, 6.316, 21.033], [2.384, 7.741, 18.556], [6.982, 8.224, 18.453], [9.517, 1.07, 20.546], [1.545, 4.566, 20.744], [9.556, 9.818, 22.497], [9.554, 2.818, 22.498], [6.431, 6.31, 18.988], [9.558, 6.316, 22.504], [1.392, 4.45, 17.383], [7.046, 10.132, 15.011], [8.614, 9.386, 13.59], [10.194, 6.07, 17.299], [6.795, 4.567, 20.743], [1.24, 10.35, 15.839], [8.677, 4.81, 17.466], [1.688, 6.666, 13.996], [4.266, 1.065, 20.548], [7.117, 6.315, 22.561], [4.307, 9.817, 22.506], [5.556, 0.947, 16.711], [6.985, 4.449, 18.388], [8.262, 1.066, 22.13], [1.582, 7.663, 16.728], [4.307, 6.313, 22.502], [8.266, 8.065, 22.132], [1.55, 8.065, 20.742], [3.013, 4.563, 22.132], [7.114, 2.818, 22.559], [6.797, 8.064, 20.744], [5.677, 2.817, 21.032], [7.116, 9.814, 22.559], [8.77, 1.238, 18.468], [10.098, 8.346, 14.504], [5.678, 9.815, 21.033], [7.136, 8.001, 13.758], [8.224, 1.416, 16.527], [0.427, 2.816, 21.029], [5.124, 2.972, 18.818], [8.264, 4.566, 22.132], [1.541, 1.065, 20.742], [1.505, 0.425, 17.626], [0.429, 6.317, 21.033], [2.861, 2.026, 17.795], [1.648, 4.7, 14.836], [4.272, 8.071, 20.551], [4.304, 2.815, 22.501], [10.338, 5.707, 15.302], [10.271, 6.799, 14.09], [0.674, 3.131, 16.962], [4.151, 0.989, 11.812], [6.078, 6.249, 12.67], [7.172, 10.474, 12.192], [7.728, 2.728, 19.047], [2.196, 7.135, 12.444], [3.466, 4.536, 15.786], [2.372, 4.082, 13.037], [0.118, 1.993, 17.98], [4.547, 9.87, 11.562], [6.122, 9.586, 11.645], [9.022, 2.831, 14.566], [9.552, 8.728, 18.834], [5.993, 8.181, 16.845]]}, "structure_after_r2SCAN": {"cell_angstrom": [10.5, 10.5, 28.0], "elements": "O Si O Si O O O Si Si Si Si O O O O O O O Si O O O O O O O O Si Si O O O Si Si Si Si O O O O O Si O Si Si O O Si O O O Si Si Si O O Si O O O O O O O O O O Si Si O O Si O O O O Hf O Hf O Hf O O O O O O O Hf O O O O Hf O Hf Hf Hf Hf Hf O O O O O O O O Hf Hf O O O O O O O O Hf Hf O O Hf O Hf O O Hf O Hf O Hf O O Hf O Hf O Hf Hf O Hf O O O Be Be Be Ca O O Be O O O O Be Ca Be O", "tags": "1110001101110111100011001101110100101100111100011110000000010000010000011221121111111212211212212211222212111121112221121222222221121121221211221111111111111111", "positions_angstrom": [[5.799, 5.035, 16.71], [7.033, 1.38, 15.565], [8.439, 1.467, 10.311], [8.991, 2.382, 6.541], [5.299, 9.043, 7.44], [9.316, 6.219, 5.455], [0.145, 4.187, 11.923], [8.189, 1.473, 11.926], [4.609, 7.704, 8.023], [1.765, 4.485, 11.619], [5.23, 5.339, 15.207], [1.525, 10.332, 10.276], [9.418, 9.768, 7.803], [7.596, 2.976, 12.219], [6.239, 2.836, 9.602], [7.064, 5.393, 9.947], [4.5, 5.058, 9.597], [3.86, 3.095, 8.328], [1.38, 1.75, 6.9], [6.755, 5.609, 5.448], [5.059, 1.94, 12.781], [4.275, 7.9, 9.573], [10.026, 8.776, 5.454], [5.055, 3.831, 6.189], [5.605, 4.276, 11.753], [9.755, 9.704, 11.861], [8.08, 2.36, 7.895], [4.588, 8.363, 11.079], [10.248, 5.755, 11.476], [9.509, 6.526, 12.649], [10.437, 7.407, 7.653], [5.924, 4.531, 14.019], [5.292, 5.45, 6.121], [2.692, 6.386, 6.472], [2.609, 0.858, 9.64], [8.342, 5.941, 9.081], [6.216, 8.238, 11.211], [9.624, 5.63, 10.007], [0.071, 2.704, 6.814], [8.96, 0.892, 5.837], [2.132, 4.122, 10.095], [6.09, 3.143, 13.017], [1.396, 6.157, 11.422], [0.623, 9.326, 11.135], [9.948, 10.167, 6.304], [8.339, 5.241, 7.64], [8.464, 3.611, 5.622], [7.338, 1.716, 9.14], [0.03, 8.341, 9.965], [1.6, 8.74, 12.319], [6.946, 2.501, 14.443], [4.161, 2.634, 6.806], [5.199, 0.071, 7.955], [8.218, 5.172, 6.021], [0.951, 0.298, 6.302], [2.693, 2.35, 6.135], [10.4, 7.28, 6.022], [2.547, 5.174, 7.565], [3.906, 0.121, 8.934], [3.84, 7.366, 12.073], [8.208, 7.57, 8.922], [5.4, 6.366, 7.488], [3.919, 6.022, 5.438], [6.625, 0.3, 8.663], [1.715, 1.569, 8.464], [3.191, 1.697, 10.868], [4.995, 1.237, 6.829], [9.597, 8.398, 8.652], [3.162, 4.442, 8.893], [3.12, 7.67, 7.366], [1.366, 6.71, 5.62], [5.84, 4.313, 10.168], [3.626, 6.567, 18.111], [2.039, 10.275, 22.309], [2.04, 6.777, 22.313], [3.768, 9.283, 14.583], [3.72, 4.633, 17.721], [2.037, 3.274, 22.309], [5.681, 8.818, 14.81], [8.46, 10.254, 18.563], [4.667, 1.348, 18.142], [9.096, 8.102, 17.604], [9.23, 1.251, 13.162], [0.898, 7.006, 18.728], [3.193, 10.243, 17.972], [4.444, 5.027, 20.3], [0.741, 3.326, 15.306], [9.694, 5.033, 20.298], [3.19, 8.526, 21.885], [5.847, 10.271, 18.752], [0.554, 10.085, 18.58], [9.697, 8.525, 20.3], [5.305, 6.831, 14.671], [3.186, 1.525, 21.882], [6.965, 1.528, 20.496], [1.826, 8.929, 14.615], [0.604, 10.275, 20.78], [5.855, 6.777, 20.784], [2.528, 8.171, 18.277], [7.11, 8.687, 18.207], [9.69, 1.532, 20.297], [1.719, 5.027, 20.495], [9.73, 10.279, 22.248], [9.728, 3.28, 22.249], [6.605, 6.784, 18.765], [9.732, 6.777, 22.255], [1.609, 4.865, 17.102], [7.217, 10.384, 14.958], [8.723, 9.632, 13.549], [10.35, 6.624, 17.032], [6.969, 5.028, 20.494], [1.341, 10.657, 15.554], [8.881, 5.324, 17.324], [1.796, 6.872, 13.898], [4.44, 1.526, 20.299], [7.291, 6.776, 22.312], [4.481, 10.278, 22.257], [5.734, 1.384, 16.514], [7.206, 4.932, 18.19], [8.436, 1.527, 21.881], [1.658, 7.992, 16.489], [4.481, 6.774, 22.253], [8.44, 8.526, 21.884], [1.724, 8.526, 20.493], [3.186, 5.024, 21.883], [7.288, 3.279, 22.31], [6.971, 8.525, 20.495], [5.851, 3.278, 20.783], [7.29, 10.276, 22.31], [8.929, 1.685, 18.276], [10.169, 8.517, 14.423], [5.852, 10.276, 20.784], [7.27, 8.275, 13.619], [8.435, 1.764, 16.326], [0.601, 3.277, 20.78], [5.245, 3.379, 18.602], [8.438, 5.027, 21.883], [1.715, 1.526, 20.493], [1.636, 0.85, 17.305], [0.603, 6.778, 20.784], [3.0, 2.437, 17.51], [1.801, 4.965, 14.787], [4.446, 8.532, 20.302], [4.478, 3.276, 22.252], [10.415, 5.9, 15.119], [10.349, 6.994, 13.961], [0.825, 3.537, 16.828], [4.248, 1.121, 11.79], [6.499, 6.417, 12.51], [7.241, 10.664, 12.154], [7.88, 3.18, 18.812], [2.294, 7.273, 12.381], [3.7, 4.852, 15.601], [2.523, 4.273, 12.999], [0.296, 2.436, 17.854], [4.66, 9.999, 11.532], [6.235, 9.734, 11.577], [9.257, 3.165, 14.261], [9.678, 9.222, 18.596], [6.003, 8.559, 16.671]]}, "run_times": ["melt and quench of 2 cells with the learned potential PET-MAD, 64 runs (160 atoms): 3,147 to 11,234 s each on 4 vCPUs (AMD EPYC, Intel Xeon).", "r²SCAN relaxation, 128 runs (160 atoms): 100 to 1,109 s each on 16 vCPUs (AMD EPYC, Intel Xeon).", "HSE06 single point, 4 runs (160 atoms): 388 to 697 s each on 16 vCPUs (AMD EPYC, Intel Xeon)."]}